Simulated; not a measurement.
{"formula": "Pt2Ga3", "space_group": "P-3m1", "property": "electric field gradients and quadrupole couplings", "method": {"name": "r²SCAN", "program": "dft", "known_error": "In our tests on 74 crystals, 83 quadrupole couplings of various elements lay typically 10% from the measured ones, and within 25% four times in five, though small ones can be far off."}, "notes": ["The gradients are for atoms at rest. Vzz is the tensor's principal value of largest size. A coupling is the size of eQVzz/h, for the isotope's tabulated quadrupole moment Q (Stone, IAEA, INDC(NDS)-0833, 2021). A site's number counts its element's sites in the structure's order.", "Spin–orbit coupling is left out, which can move the gradients at and beside Pt. In our tests it moved some heavy elements' by next to nothing, and Bi's in Bi₂Se₃ by over half."], "structure": {"cell": {"a": 4.242, "c": 5.249}, "sites": [["Pt", "2d", "1/3", "2/3", 0.1656], ["Ga", "1a", 0, 0, 0], ["Ga", "2d", "1/3", "2/3", 0.6432]], "relaxed_in": "r²SCAN", "starting_structure": "a measured one from the Crystallography Open Database"}, "values": {"sites": {"Pt": {"Vzz_1e21_V_per_m2": null}, "Ga1": {"Vzz_1e21_V_per_m2": 11.8, "asymmetry": 0.0, "Vzz_axis": "along c", "isotope": "69Ga", "quadrupole_coupling_size_MHz": 48.9, "highest_NQR_line_MHz": 24.5}, "Ga2": {"Vzz_1e21_V_per_m2": -6.59, "asymmetry": 0.0, "Vzz_axis": "along c (towards a neighbouring Pt)", "isotope": "69Ga", "quadrupole_coupling_size_MHz": 27.3, "highest_NQR_line_MHz": 13.6}}}, "ground_state": {"method": "r²SCAN", "program": "dft", "energy_above_hull_meV_per_atom": 20, "magnetic_order": "none"}, "notes_on_the_results": {"notes": ["In 10²¹ V/m², Vzz comes out as −1.65 (asymmetry 0.00) at Pt. That isn't given as a value, since it's what is left of large parts that cancel, on which our codes have disagreed.", "By Löwdin's projections, Ga1's p orbital along the axis of Vzz holds 0.53 electrons, and the two across it 0.82 each on average; Ga2's p orbital along the axis of Vzz holds 0.81 electrons, and the two across it 0.65 each on average. These counts move charge from anions to cations, so they compare only between sites with like neighbours, and to about 0.03 electron. They can explain a change of tens of percent in a gradient, but no smaller one."]}, "run_times": {"this_property": ["r²SCAN single point with electric field gradients (5 atoms, 5,808 k-points): 11 s on 16 vCPUs (AMD EPYC).", "r²SCAN single point with electric field gradients (5 atoms, 2,304 k-points): 25 s on 4 vCPUs (AMD EPYC).", "r²SCAN single point (5 atoms, 1,152 k-points): 7 s on 4 vCPUs (AMD EPYC).", "Together these used 5.1 vCPU-minutes."]}}